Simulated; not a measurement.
{"material": "amorphous Ge₂₅In₁₈Te₅₇", "family": "selector and phase-change alloys", "design": {"base": "Te", "second": "Ge", "second_percent": 25, "third": "In", "third_percent": 18, "fourth": null, "fourth_percent": 0}, "nominal_atomic_percent": {"Ge": 25.0, "In": 18.0, "Te": 57.0}, "method": "One cell of this glass, which learned potentials quenched from the melt and DFT then relaxed. One cell's values scatter about the glass's. The melts were cooled under a load, which was chosen to bring six trial glasses near their measured densities. So fast a quench leaves more disorder than a real glass has, and the composition may really crystallise or unmix. VASP then calculated the cells in r²SCAN+rVV10 at one k-point, without spin. A cell counts as relaxed if no force is over 0.15 eV/Å. A learned potential proposes how the ions follow a strain or a field, and directions in which it slides are pinned. That can leave one cell's modulus a fifth too high. The moduli are Voigt's averages, an upper bound. Neighbours are counted within 0.4 Å of the sum of their covalent radii but not across four-membered rings, and their means are over the atoms. The mean bond length averages each kind of bond's median. The formation energy is from the elements' crystals and molecules, whose runs had their own cutoff and k-meshes, with no correction. The electrons' responses are plain r²SCAN's. The spectrum is of independent electrons on a finer mesh, with the empty bands raised by HSE06's shift. Tauc's line is fitted where α is 100,000 to 400,000 per cm. The index is at 1550 nm, from that spectrum alone. The index leaves out the defects' absorption, below the Tauc gap or under 0.25 eV in r²SCAN. A nearly gapless cell's index can be a fifth from the others'.", "check_against_measurements": {"summary": "Against measurements on chalcogenide films and glasses, this method's mean error, and its root-mean-square error in a change, were: density 3% low and 4% (32 cases, and 1 with no value); Young's modulus 14% low and 20% (32 cases); index 7% high and 11% (18 cases); dielectric constant κ 4% high and 24% (8 cases, and 2 with no value); Tauc gap 22% low and 29% (27 cases). Over amorphous materials of all sorts, they were 1% high and 2% for 50 bond lengths, and 1% high and 13% for 53 coordination numbers. Between like materials the Tauc gap did no better than predicting no change. There were too few cases to judge dielectric constant κ. No formation energy or thermal conductivity was compared.", "properties": {"density": {"bar": "met", "least_change_taken_as_resolved": "10%"}, "Young's modulus": {"bar": "missed, with an error in a change of 20%, against a bar of 13% and 44% for predicting no change", "least_change_taken_as_resolved": "22%"}, "refractive index": {"bar": "missed, with an error in a change of 11%, against a bar of 3.5% and 22% for predicting no change", "least_change_taken_as_resolved": "13%"}, "mean bond length": {"bar": "missed, with an error in a change of 2.7% among films, against a bar of 2% and 22% for predicting no change", "least_change_taken_as_resolved": "4%"}, "mean coordination number": {"bar": "missed, with an error in a change of 13% (15% among films), against a bar of 10% and 69% for predicting no change", "least_change_taken_as_resolved": "17%"}}, "failed": {"Tauc gap, between like materials": "an error in a change of 29%, against a bar of 9% and 24% for predicting no change"}}, "atoms_in_the_cell": {"Ge": 25, "In": 18, "Te": 57}, "density_g_per_cm3": 5.593, "youngs_modulus_gpa": 25.648, "mean_coordination": 3.1, "mean_bond_length_angstrom": 2.765, "formation_energy_ev_per_atom": -0.112, "static_dielectric_constant": 23.153, "refractive_index": 4.082, "tauc_gap_ev": 0.67, "bulk_modulus_gpa": 22.121, "shear_modulus_gpa": 9.814, "electronic_dielectric_constant": 13.165, "hse06_gap_between_levels_at_gamma_ev": 0.695, "failures": [], "structure_from_the_learned_potential": {"cubic_cell_side_angstrom": 14.799, "positions_angstrom": {"Ge": [[9.764, 3.106, 5.091], [5.219, 3.608, 0.189], [1.54, 10.847, 10.783], [0.738, 14.669, 10.941], [4.528, 6.886, 7.505], [6.473, 9.494, 1.573], [8.101, 12.91, 7.972], [14.592, 1.106, 5.824], [12.554, 9.966, 3.089], [8.779, 3.357, 1.393], [5.181, 1.085, 0.499], [6.073, 11.74, 0.617], [8.268, 1.007, 4.983], [0.134, 13.19, 3.746], [6.753, 2.884, 7.654], [13.758, 4.774, 5.265], [6.408, 14.427, 11.672], [3.55, 9.378, 13.877], [7.319, 12.462, 10.301], [10.484, 6.021, 9.976], [9.678, 8.165, 2.6], [13.133, 6.523, 3.539], [13.87, 9.075, 1.086], [8.296, 11.844, 4.358], [2.827, 3.919, 6.525]], "In": [[3.548, 2.624, 10.463], [6.111, 4.509, 4.446], [11.4, 13.329, 6.117], [13.3, 7.854, 8.759], [0.048, 14.623, 0.471], [5.241, 10.625, 7.156], [2.298, 5.615, 2.945], [3.387, 11.205, 3.254], [10.653, 0.7, 10.297], [8.287, 3.613, 11.84], [0.978, 12.268, 7.28], [9.318, 10.432, 13.719], [1.69, 2.361, 0.025], [14.633, 4.216, 9.441], [12.402, 12.535, 12.689], [2.609, 7.124, 11.312], [12.264, 2.174, 13.751], [6.801, 8.585, 10.475]], "Te": [[10.235, 10.838, 2.318], [10.092, 4.122, 14.009], [4.073, 11.901, 13.71], [13.477, 14.269, 7.72], [10.888, 3.668, 2.816], [8.418, 5.239, 5.816], [5.126, 4.747, 8.898], [0.586, 7.86, 3.356], [7.104, 9.236, 4.058], [3.956, 8.694, 1.641], [10.13, 14.306, 3.831], [12.081, 7.0, 1.141], [1.083, 11.898, 1.722], [1.651, 4.547, 11.611], [12.088, 3.099, 6.473], [1.533, 2.147, 8.234], [3.017, 5.077, 0.237], [9.683, 11.112, 6.797], [5.131, 11.007, 9.982], [11.752, 14.37, 14.718], [13.531, 11.418, 5.08], [8.705, 0.832, 12.339], [14.088, 3.686, 0.37], [6.839, 8.231, 7.549], [12.043, 9.878, 13.527], [14.151, 10.513, 9.118], [5.065, 7.556, 12.645], [11.655, 8.22, 4.882], [6.193, 13.094, 6.219], [2.753, 0.847, 12.591], [0.231, 6.155, 7.182], [2.011, 14.117, 5.293], [10.633, 7.596, 7.978], [7.552, 1.147, 1.972], [5.485, 13.031, 2.76], [4.84, 2.256, 5.562], [3.124, 1.301, 2.188], [8.081, 8.154, 0.024], [12.917, 6.092, 11.029], [2.775, 10.156, 5.835], [5.625, 4.12, 12.426], [9.312, 0.417, 7.693], [11.318, 12.799, 10.18], [9.583, 3.646, 9.357], [4.272, 6.655, 4.769], [8.75, 6.753, 11.733], [8.14, 12.86, 14.438], [1.071, 3.432, 4.267], [0.417, 12.569, 12.661], [13.091, 1.958, 11.046], [1.139, 8.671, 13.206], [13.512, 0.437, 3.262], [8.929, 10.431, 10.826], [2.616, 8.254, 8.775], [6.837, 5.16, 1.701], [2.56, 13.155, 9.453], [5.561, 0.91, 9.328]]}}, "structure_relaxed_by_dft": {"cubic_cell_side_angstrom": 14.906, "positions_angstrom": {"Ge": [[9.917, 3.122, 5.414], [5.398, 3.668, 0.245], [1.355, 10.946, 10.587], [0.655, 0.034, 10.86], [4.045, 6.603, 7.431], [6.525, 9.56, 1.599], [8.166, 12.811, 8.023], [14.559, 1.19, 5.812], [12.678, 10.078, 3.021], [8.903, 3.231, 1.505], [5.334, 1.131, 0.311], [6.222, 11.836, 0.642], [8.393, 1.042, 5.414], [0.05, 13.417, 3.664], [6.706, 2.683, 7.794], [14.009, 4.92, 5.249], [6.484, 14.412, 11.755], [3.651, 9.617, 13.962], [7.516, 12.42, 10.408], [10.682, 5.851, 9.899], [9.705, 8.244, 2.712], [13.269, 6.595, 3.485], [13.907, 9.11, 0.931], [8.243, 11.902, 4.427], [2.897, 3.974, 6.481]], "In": [[3.637, 2.747, 10.374], [6.225, 4.394, 4.572], [11.374, 13.407, 6.174], [13.372, 7.975, 8.705], [0.186, 14.642, 0.212], [5.05, 10.585, 7.376], [2.379, 5.624, 2.944], [3.368, 11.37, 3.251], [10.813, 0.915, 10.855], [8.405, 3.804, 11.984], [0.833, 12.403, 7.2], [9.375, 10.361, 13.72], [1.728, 2.413, 0.002], [0.24, 4.633, 9.208], [12.394, 12.738, 12.878], [2.618, 7.356, 11.47], [12.429, 2.099, 14.251], [6.66, 8.668, 10.47]], "Te": [[10.282, 10.902, 2.377], [10.231, 4.04, 14.275], [4.186, 12.158, 13.917], [13.503, 14.388, 7.715], [10.947, 3.594, 3.041], [8.452, 5.237, 6.038], [5.372, 4.709, 9.108], [0.633, 7.878, 3.213], [7.113, 9.237, 4.09], [3.981, 8.858, 1.6], [10.028, 14.426, 3.953], [12.09, 7.041, 1.14], [1.014, 11.984, 1.699], [1.732, 4.748, 11.604], [12.418, 3.272, 6.587], [1.545, 2.276, 8.247], [3.163, 5.09, 0.265], [9.771, 11.092, 6.782], [5.143, 11.152, 10.189], [11.884, 14.359, 0.249], [13.561, 11.627, 5.001], [8.578, 0.974, 12.612], [14.281, 3.801, 0.546], [6.482, 8.1, 7.644], [12.149, 9.982, 13.559], [13.949, 10.705, 9.02], [5.15, 7.658, 12.794], [11.869, 8.348, 4.87], [6.207, 12.963, 6.321], [2.724, 1.034, 12.534], [0.398, 6.55, 7.0], [1.918, 14.284, 5.247], [10.77, 7.368, 7.838], [7.592, 1.026, 1.871], [5.608, 13.074, 2.835], [4.83, 2.196, 5.695], [3.268, 1.153, 2.007], [8.177, 8.159, 0.109], [13.141, 5.974, 10.862], [2.686, 10.279, 5.815], [5.71, 4.282, 12.607], [9.339, 0.246, 7.868], [11.087, 13.08, 10.431], [9.762, 3.433, 9.435], [4.503, 6.637, 4.496], [8.992, 6.708, 11.65], [8.31, 12.841, 14.465], [1.162, 3.441, 4.297], [0.292, 12.841, 12.576], [13.306, 1.968, 11.588], [1.221, 8.941, 13.36], [13.542, 0.596, 3.283], [9.015, 10.245, 10.843], [2.397, 8.507, 8.976], [7.028, 5.081, 1.867], [2.441, 13.216, 9.327], [5.534, 0.718, 9.441]]}}, "run_times": ["melt and quench on a learned NEP in LAMMPS, and an anneal on PET-MAD-S 1.6, 6 runs (100 atoms): 974 to 1,518 s each on 4 vCPUs (AMD EPYC).", "r²SCAN+rVV10 relaxation in VASP, 6 runs (100 atoms): 634 to 1,874 s each on 16 vCPUs (AMD EPYC, Intel Xeon).", "r²SCAN response to a field in VASP, 4 runs (100 atoms): 1,556 to 5,107 s each on 16 vCPUs (AMD EPYC, Intel Xeon).", "r²SCAN+rVV10 force constants in VASP, 4 runs (100 atoms): 462 to 817 s each on 16 vCPUs (AMD EPYC, Intel Xeon).", "r²SCAN+rVV10 elastic constants in VASP, 6 runs (100 atoms): 755 to 1,088 s each on 16 vCPUs (AMD EPYC, Intel Xeon).", "HSE06 levels in VASP, 4 runs (100 atoms): 130 to 222 s each on 16 vCPUs (AMD EPYC, Intel Xeon).", "r²SCAN optical spectrum in VASP, 4 runs (100 atoms): 386 to 808 s each on 16 vCPUs (AMD EPYC, Intel Xeon)."]}